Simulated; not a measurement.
{"formula": "Be2(BO3)Br", "space_group": "R-3c", "property": "effective masses", "method": {"name": "r²SCAN without spin–orbit coupling or phonons, as the bare bands' conductivity masses, averaged over each edge's carriers at 300 K", "program": "The DFT code and BoltzTraP2 26.3.1", "known_error": "In our tests against HSE06 with spin–orbit coupling, r²SCAN's mean masses were 8% off for the electrons of 12 semiconductors and 13% off for the holes of nine, which were mostly too light."}, "notes": ["A carrier's mass is the harmonic mean over directions.", "The distance to the next band is the least at one k-point, among the states within 0.1 eV of the edge.", "The remaining notes are on the crystal's structure and ground state.", "The gap in r²SCAN is typically 20 to 30% too narrow, by our tests."], "values": {"electron_mass_mₑ": 0.46, "electron_masses_by_direction_mₑ": {"in the ab plane": 0.48, "along c": 0.43}, "electron_density_of_states_mass_mₑ": 0.46, "effective_density_of_conduction_states_at_300_K_per_cm3": 7.7e+18, "conduction_bottom_at": "Γ", "distance_to_the_next_conduction_band_eV": 0.32, "hole_mass_mₑ": 2.8, "hole_masses_by_direction_mₑ": {"in the ab plane": 2.5, "along c": 3.8}, "hole_density_of_states_mass_mₑ": 3.8, "effective_density_of_valence_states_at_300_K_per_cm3": 1.8e+20, "valence_top_at": "Γ", "distance_to_the_next_valence_band_eV": 0.0}, "structure": {"cell": {"a": 4.438, "c": 33.021}, "sites": [["Be", "12c", 0, 0, 0.0698], ["B", "6a", 0, 0, 0.25], ["O", "18e", 0.309, 0, 0.25], ["Br", "6b", 0, 0, 0]], "relaxed_in": "r²SCAN", "starting_structure": "a calculated one, made by putting other elements into a structure from the Materials Project or the Crystallography Open Database and relaxing it with the learned potential PET-OMat"}, "ground_state": {"method": "r²SCAN", "program": "dft", "energy_above_hull_meV_per_atom": 0, "magnetic_order": "none"}, "notes_on_the_results": {"notes": ["Two bands meet at the valence top, to within 5 meV."]}, "run_times": {"this_property": ["r²SCAN single point with band energies, 2 runs (14 atoms, 50 k-points): 5 s (bands at 48 k-points) and 7 s (bands at 76 k-points) on 4 vCPUs (AMD EPYC).", "r²SCAN single point with band energies, 3 runs (14 atoms, 50 k-points): from 4 s (bands at 185 k-points) to 10 s (bands at 320 k-points) on 16 vCPUs (Intel Xeon), summing to 23 s.", "BoltzTraP2, band interpolation and Boltzmann transport (14 atoms, 6 bands, 289 irreducible k-points): 5 s on 4 vCPUs (AMD EPYC).", "Together these used 7.3 vCPU-minutes."]}}